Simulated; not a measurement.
{"formula": "Sr2Sc2O5", "space_group": "P4/mmm", "property": "Seebeck coefficient against doping and temperature", "of": {"carriers": "holes"}, "method": {"name": "Boltzmann equation at a constant relaxation time, on HSE06's bands with spin–orbit coupling, as our own script fitted them to its levels and r²SCAN's", "program": "The DFT code and BoltzTraP2 26.3.1", "known_error": "In our only tests with gaps over 1 eV in r²SCAN, on three oxides and TiCoSb, whose gaps reach 2.2 eV, it fell short of all 14 measured coefficients, typically by a third."}, "notes": ["BoltzTraP2 interpolated the bands from 74 k-points that symmetry leaves distinct, and misses further points near the edges by about 1 meV.", "Each mass is that of one parabolic band with as many holes and the same conductivity or Seebeck coefficient.", "While one sign of carrier conducts, the coefficient depends on how the relaxation time changes with energy, and not on its length. The second set of values has scattering in proportion to the density of states, which in doped crystals missed measurements by more, nearly always falling short, and sometimes had the wrong sign.", "Doping only moves the Fermi level in the static crystal's bands, which is crude at 10²¹ per cm³. Phonon drag and polarons are left out, and whether the crystal can be so doped or so heated isn't calculated.", "The remaining notes are on the crystal's structure and ground state.", "The gap in r²SCAN is typically 20 to 30% too narrow, by our tests."], "caution": "Some of these results are doubtful; see the notes after them.", "values": {"net_doping_per_cm3": [1e+18, 1e+19, 1e+20, 1e+21], "seebeck_coefficient_microvolt_per_K": {"300 K": [577, 379, 183, 51], "600 K": [650, 452, 256, 99], "900 K": [707, 508, 313, 143]}, "seebeck_coefficient_with_scattering_by_density_of_states_microvolt_per_K": {"300 K": [560, 363, 172, -12], "600 K": [619, 420, 222, 34], "900 K": [654, 456, 258, 72]}, "seebeck_coefficient_by_axis_microvolt_per_K": {"a": {"300 K": [578, 379, 184, 51], "600 K": [650, 452, 256, 99], "900 K": [706, 508, 313, 143]}, "c": {"300 K": [464, 264, 55, 118], "600 K": [570, 374, 196, 179], "900 K": [743, 554, 381, 294]}}, "conductivity_over_relaxation_time_1e18_per_ohm_m_s": {"300 K": [0.022, 0.22, 2.2, 19], "600 K": [0.021, 0.21, 2.1, 18], "900 K": [0.019, 0.19, 1.9, 17]}, "conductivity_over_relaxation_time_by_axis_1e18_per_ohm_m_s": {"a": {"300 K": [0.034, 0.33, 3.3, 28], "600 K": [0.031, 0.31, 3.1, 27], "900 K": [0.029, 0.29, 2.8, 25]}, "c": {"300 K": [0.00017, 0.0016, 0.0089, 0.04], "600 K": [6.7e-05, 0.00065, 0.0051, 0.04], "900 K": [5.3e-05, 0.00053, 0.005, 0.054]}}, "fermi_level_below_the_valence_band_top_eV": {"300 K": [-0.12, -0.06, 0.02, 0.19], "600 K": [-0.28, -0.16, -0.03, 0.17], "900 K": [-0.46, -0.28, -0.1, 0.14]}, "conductivity_mass_in_electron_masses": {"300 K": [1.3, 1.3, 1.3, 1.5], "600 K": [1.3, 1.3, 1.4, 1.6], "900 K": [1.5, 1.5, 1.5, 1.7]}, "seebeck_mass_in_electron_masses": {"300 K": [1.9, 1.9, 1.8, 1.7], "600 K": [1.7, 1.7, 1.7, 1.8], "900 K": [1.7, 1.7, 1.7, 1.9]}, "highest_power_factor_over_relaxation_time_1e10_W_per_m_K2_s": {"300 K": 7.5, "600 K": 17, "900 K": 34}, "doping_at_that_power_factor_per_cm3": {"300 K": 1e+20, "600 K": 5e+20, "900 K": 1e+21}, "seebeck_coefficient_at_that_power_factor_microvolt_per_K": {"300 K": 168, "600 K": 134, "900 K": 143}, "gap_of_these_bands_eV": 3.5}, "structure": {"cell": {"a": 4.071, "c": 7.832}, "sites": [["Sr", "1a", 0, 0, 0], ["Sr", "1b", 0, 0, 0.5], ["Sc", "2h", 0.5, 0.5, 0.2496], ["O", "1c", 0.5, 0.5, 0], ["O", "4i", 0, 0.5, 0.2913]], "relaxed_in": "r²SCAN", "starting_structure": "a calculated one from the Alexandria database"}, "ground_state": {"method": "r²SCAN", "program": "dft", "energy_above_hull_meV_per_atom": 89, "magnetic_order": "none"}, "notes_on_the_results": {"notes": ["The bands are r²SCAN's, corrected by a fit to HSE06's own levels at 42 k-points. Near the edges the fit misses a point that is left out of it by about 1 meV, on average.", "The bands have a gap of 3.50 eV, against a gap of 2.48 eV in r²SCAN with spin–orbit coupling.", "Within 0.3 eV of their top, the valence bands have maxima at M (one valley) and at A (one valley, 0.19 eV lower). Valleys with a barrier of under 15 meV between them count as one.", "The values without an axis are for grains of all orientations side by side. It can conduct under 5% as well along c as it does at best, so the coefficient there is of little use.", "The highest power factor is sought among the dopings of 10¹⁷ to 10²¹ per cm³ that give the coefficient the carriers' own sign, and leave the Fermi level within 0.5 eV of the gap. At 900 K it is still rising at one of those limits."]}, "run_times": {"this_property": ["r²SCAN+SOC single point with band energies, 2 runs (9 atoms, 64 k-points): 5 s (bands at 40 k-points) and 12 s (bands at 52 k-points) on 16 vCPUs.", "r²SCAN+SOC single point with band energies, 3 runs (9 atoms, 64 k-points): from 17 s (bands at 3 k-points) to 22 s (bands at 12 k-points) on 4 vCPUs (Intel Xeon), summing to 59 s.", "Gaussian-process model of a hybrid's correction to the bands, 3 runs: 1 s each on 4 vCPUs (AMD EPYC), summing to 3 s.", "HSE06+SOC single point with band energies, 2 runs (9 atoms, 75 k-points, light settings): 24 s (bands at 12 k-points) and 61 s (bands at 18 k-points) on 16 vCPUs.", "BoltzTraP2, band interpolation and Boltzmann transport (9 atoms, 6 bands, 74 irreducible k-points): 4 s on 4 vCPUs (AMD EPYC).", "BoltzTraP2, band interpolation and search for valleys (9 atoms, 6 bands, 74 irreducible k-points): 3 s on 4 vCPUs (AMD EPYC).", "Together these used 32 vCPU-minutes."]}}